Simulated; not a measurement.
{"formula": "CrSb2", "space_group": "Pnnm", "property": "orbital make-up of the electronic states", "method": {"name": "r²SCAN, with Löwdin's projections of the states", "program": "our DFT code", "known_error": "In our tests on 61 crystals, our DFT code and VASP agreed within 0.05 eV on a centre and 1 point on a share nine times in ten, but another choice of orbitals often changes a share by 10 to 60% of itself, and typically moves a centre by 0.1 eV, or by 0.3 for an early metal's d and 0.7 for a metal's p."}, "notes": ["Our DFT code projects the states on free atoms' orbitals, made orthogonal by Löwdin's method, and our own script averages over energy, so counts and shares are approximate.", "A shell's centre is the mean energy of the middle 80% of its filled states, over all its element's atoms, and its marks are the means around their 10% and 90% points. Its count includes its share of the bonds, so a formally empty shell has one too.", "Energies are from the Fermi level, and states are counted down to −17 eV. A shell may have gaps between its marks, so its centre is a mean and needn't be a level. Weight in a distant band can pull a mark far out, and the centre too.", "Densities of states are of both spins, and are converged to about 5%, except beside narrow peaks and in dips. Those at the Fermi level are averaged over about 0.1 eV, so beside a steep edge they take in its tail.", "The rest of the states lies in shells that aren't named, such as most elements' outer s, or in no orbital, as between the atoms. Most metals' empty p shells aren't projected on, so their neighbours' counts and shares take in part of that weight.", "These states are calculated without spin–orbit coupling, which would split Sb 5p.", "The remaining notes are on the crystal's structure and ground state.", "r²SCAN puts the magnetic metals Cr, Fe and Co too low in energy beside many of their compounds, so one that has been made can seem unstable, most of all where that element is among its competing phases.", "r²SCAN can give a metal moments that are too large, or that the real one lacks, and can choose the wrong order.", "r²SCAN's large moments on Cr made several metals' volumes over 5% too large in our tests."], "caution": "The crystal's structure or ground state is in some doubt; see the notes after the results.", "values": {"filled_shells": {"Cr 3d": {"electrons_per_atom": 5.0, "centre_eV": -1.79, "lower_mark_eV": -3.8, "upper_mark_eV": -0.6}, "Sb 5s": {"electrons_per_atom": 1.7, "centre_eV": -9.16, "lower_mark_eV": -11.1, "upper_mark_eV": -5.2}, "Sb 5p": {"electrons_per_atom": 3.4, "centre_eV": -2.69, "lower_mark_eV": -6.1, "upper_mark_eV": -0.8}}, "states_at_the_fermi_level_per_eV_per_atom": 0.24, "mean_states_per_eV_per_atom_in_ranges_from_the_fermi_level": {"−1.5 to 0 eV": 0.83, "−0.3 to 0 eV": 0.49, "0 to 0.3 eV": 0.12, "0 to 1.5 eV": 0.34}, "shares_at_the_fermi_level_percent": {"Cr 3d": 53, "Sb 5p": 43, "Sb 5s": 2, "the rest": 2}, "states_at_the_fermi_level_per_eV_per_atom_of_its_element": {"Cr 3d": 0.38, "Sb 5s": 0.007, "Sb 5p": 0.16}}, "structure": {"cell": {"a": 6.085, "b": 6.952, "c": 3.323}, "sites": [["Cr", "2a", 0, 0, 0], ["Sb", "4g", 0.1767, 0.3648, 0]], "relaxed_in": "r²SCAN", "starting_structure": "a measured one from the Crystallography Open Database"}, "ground_state": {"method": "r²SCAN", "program": "our DFT code", "energy_above_hull_meV_per_atom": 16, "magnetic_order": "antiferromagnetic"}, "notes_on_the_results": {"notes": ["Within 1.5 eV of the Fermi level the density of states, per eV and atom and averaged over about 0.1 eV, is highest (1.43) at the lower end of that range. Within 1.5 eV of the Fermi level it is lowest (0.10) at +0.20 eV.", "The remaining notes are on the crystal's structure and ground state.", "In its magnetic order, a distortion strains the crystal by up to 0.3% and shifts atoms by up to 0.02 Å, which is averaged out in the structure that is given."]}, "run_times": {"this_property": ["Our DFT code, r²SCAN single point with density of states (12 atoms, 180 k-points, 1,210-point k-mesh for the density of states, spin-polarised): 59 s on 16 vCPUs (AMD EPYC)."]}}